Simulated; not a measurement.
{"formula": "CsGeF5", "space_group": "Imma", "property": "refractive index and optical absorption", "method": {"name": "r²SCAN by independent particles, moved to HSE06's gap, without excitons, local fields, phonons or spin–orbit coupling", "program": "dft", "known_error": "In our tests on 54 crystals with direct gaps over 1.2 eV, it missed the refractive index measured below the gap by 3% on average, while Abbe numbers were about a quarter too high, and absorption near the edge was often only half the measured."}, "notes": ["The onsets rest on HSE06's gap, which is too narrow in such halides, and leave out excitons, which lower a real edge and so take back part of that error. In our tests on five, that gap lay from 1.5 eV under the measured edge of absorption to 0.3 above it.", "The remaining notes are on the crystal's structure and ground state.", "The gap of a halide in r²SCAN is typically 25 to 35% too narrow, by our tests."], "caution": "The crystal's structure or ground state is in some doubt; see the notes after the results.", "structure": {"cell": {"a": 7.585, "b": 8.263, "c": 8.155}, "sites": [["Cs", "4e", 0, 0.25, 0.7225], ["Ge", "4c", 0.25, 0.25, 0.25], ["F", "4e", 0, 0.25, 0.2961], ["F", "8g", 0.25, 0.0365, 0.25], ["F", "8i", 0.2108, 0.25, 0.0371]], "relaxed_in": "r²SCAN", "starting_structure": "a calculated one from the Alexandria database"}, "values": {"refractive_index_at_long_wavelengths": 1.42, "electronic_permittivity": 2.01, "refractive_index_at_589_nm": 1.43, "refractive_index_at_589_nm_by_polarisation": {"along a": 1.43, "along b": 1.42, "along c": 1.42}, "birefringence_at_long_wavelengths": 0.005, "birefringence_at_589_nm": 0.005, "abbe_number": 95, "onset_of_direct_absorption_at_1_per_μm_eV": 8.66, "onset_above_band_gap_eV": 0.76, "onset_of_direct_absorption_at_10_per_μm_eV": 9.06, "direct_absorption_at_589_nm_per_μm": 0, "efficiency_of_an_ideal_solar_cell_0.5_μm_thick_by_direct_absorption_percent": 0.0}, "ground_state": {"method": "r²SCAN", "program": "dft", "energy_above_hull_meV_per_atom": 28, "magnetic_order": "none"}, "notes_on_the_results": {"notes": ["Every transition is moved up by 1.49 eV, which makes the least direct gap 7.93 eV, as in HSE06. The band gap in HSE06 is 7.90 eV, and without phonons nothing is absorbed between the two.", "The transition across r²SCAN's least direct gap, at Γ, is forbidden or nearly so: its Kane energy 2|p|²/m is under 0.01 eV. The first transition at that point whose mean Kane energy is 1 eV or more lies 0.73 eV higher.", "Direct absorption that is under 1 per μm, but can still matter in a thick piece, begins at the least direct gap of 7.93 eV.", "The polarisations' onsets lie close together: their spread, from where one reaches 1 per μm to where all do, is 0.02 eV.", "Up to 15 eV, the mean ε₂, smoothed by 0.1 eV, has a peak of 1.1 at 9.6 eV.", "The remaining notes are on the crystal's structure and ground state.", "The crystal lies 28 meV per atom above another structure of this formula, one built by analogy with a form of RbCrF₅, in space group Pmc2_1."]}, "run_times": {"this_property": ["HSE06 single point with band energies (14 atoms, 3×3×3 k-mesh, bands at 7 k-points): 18 s on 16 vCPUs (Intel Xeon).", "r²SCAN single point with independent-particle optics (14 atoms, 4×4×4 k-mesh, 113 bands, k·p interpolation between the k-points): 83 s on 4 vCPUs (Intel Xeon).", "r²SCAN single point with independent-particle optics (14 atoms, 4×4×4 k-mesh, 1 k-point for the optics, 34 empty bands): 22 s on 4 vCPUs (Intel Xeon).", "Together these used 12 vCPU-minutes."]}}